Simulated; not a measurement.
{"formula": "Bi2Te", "space_group": "I4_1/amd", "property": "orbital make-up of the electronic states", "method": {"name": "r²SCAN+rVV10, with Löwdin's projections of the states", "program": "our DFT code", "known_error": "In our tests on 61 crystals, our DFT code and VASP agreed within 0.05 eV on a centre and 1 point on a share nine times in ten, but another choice of orbitals often changes a share by 10 to 60% of itself, and typically moves a centre by 0.1 eV, or by 0.3 for an early metal's d and 0.7 for a metal's p."}, "notes": ["Our DFT code projects the states on free atoms' orbitals, made orthogonal by Löwdin's method, and our own script averages over energy, so counts and shares are approximate.", "A shell's centre is the mean energy of the middle 80% of its filled states, over all its element's atoms, and its marks are the means around their 10% and 90% points. Its count includes its share of the bonds, so a formally empty shell has one too.", "Energies are from the Fermi level, and states are counted down to −17 eV. A shell may have gaps between its marks, so its centre is a mean and needn't be a level. Weight in a distant band can pull a mark far out, and the centre too.", "Densities of states are of both spins, and are converged to about 5%, except beside narrow peaks and in dips. Those at the Fermi level are averaged over about 0.1 eV, so beside a steep edge they take in its tail.", "The rest of the states lies in shells that aren't named, such as most elements' outer s, or in no orbital, as between the atoms.", "These states are calculated without spin–orbit coupling, which would split Bi 6p and Te 5p."], "caution": "The crystal's structure or ground state is in some doubt; see the notes after the results.", "values": {"filled_shells": {"Bi 6s": {"electrons_per_atom": 1.9, "centre_eV": -10.89, "lower_mark_eV": -12.8, "upper_mark_eV": -6.1}, "Bi 6p": {"electrons_per_atom": 2.9, "centre_eV": -2.88, "lower_mark_eV": null, "upper_mark_eV": -0.7}, "Te 5s": {"electrons_per_atom": 1.8, "centre_eV": -10.95, "lower_mark_eV": -12.7, "upper_mark_eV": -7.8}, "Te 5p": {"electrons_per_atom": 4.4, "centre_eV": -2.45, "lower_mark_eV": -5.3, "upper_mark_eV": -0.8}}, "states_at_the_fermi_level_per_eV_per_atom": 0.29, "mean_states_per_eV_per_atom_in_ranges_from_the_fermi_level": {"−1.5 to 0 eV": 0.61, "−0.3 to 0 eV": 0.37, "0 to 0.3 eV": 0.27, "0 to 1.5 eV": 0.38}, "shares_at_the_fermi_level_percent": {"Bi 6p": 66, "Te 5p": 24, "Bi 6s": 7, "Te 5s": 1, "the rest": 2}, "states_at_the_fermi_level_per_eV_per_atom_of_its_element": {"Bi 6s": 0.03, "Bi 6p": 0.29, "Te 5s": 0.006, "Te 5p": 0.21}}, "structure": {"origin_choice": 2, "cell": {"a": 8.215, "c": 6.18}, "sites": [["Bi", "8c", 0, 0, 0], ["Te", "4b", 0, 0.25, 0.375]], "relaxed_in": "r²SCAN+rVV10", "starting_structure": "a calculated one from the Alexandria database"}, "ground_state": {"method": "r²SCAN+rVV10", "program": "our DFT code", "energy_above_hull_meV_per_atom": 101, "magnetic_order": "none"}, "notes_on_the_results": {"notes": ["Part of Bi 6p lies far down, among the s bands, which pull its lower mark down to −7.7 eV, so that isn't given as a value.", "Within 1.5 eV of the Fermi level the density of states, per eV and atom and averaged over about 0.1 eV, is highest (0.81) at the lower end of that range. Within 1.5 eV of the Fermi level it is lowest (0.19) at +0.05 eV.", "The remaining notes are on the crystal's structure and ground state.", "Another structure of this formula, one built by analogy with a form of Sb₂Te, in space group P-3m1, lies 87 meV per atom below the crystal."]}, "run_times": {"this_property": ["Our DFT code, r²SCAN+rVV10 single point with density of states (6 atoms, 7×7×7 k-mesh, 13×13×13 k-mesh for the density of states): 14 s on 16 vCPUs (AMD EPYC)."]}}